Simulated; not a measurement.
{"formula": "Li2AcUF8", "space_group": "I-4", "property": "refractive index and optical absorption", "method": {"name": "r²SCAN+U by independent particles, moved to HSE06's gap, without excitons, local fields, phonons or spin–orbit coupling", "program": "dft", "known_error": "We have no test on magnets, and in our tests on 54 other crystals with direct gaps over 1.2 eV, it missed the refractive index measured below the gap by 3% on average."}, "notes": ["Spin–orbit coupling, which is left out, splits a partly filled f shell, and may change the gap and this spectrum markedly.", "The onsets share the error of HSE06's gap. We have no test on such magnets, and in our tests on four magnetic dioxides of actinides HSE06 missed the measured gap by 0.3 eV on average.", "The remaining notes are on the crystal's structure and ground state.", "The ground state's moments on uranium are the spins alone, without the orbital moments that spin–orbit coupling brings. The real moments on uranium, and their order, may be quite different, or they may vanish.", "In our tests on UO₂, CeO₂ and CeF₃, the gap in r²SCAN+U was about 1 to 3 eV too narrow (against the measured gaps in Chen and Kaltsoyannis, J. Phys. Chem. C 126, 11426, 2022; Lukens et al., Chemical Science, 2023; and Itoh et al., Journal of Luminescence, 2009).", "With spin–orbit coupling a gap in r²SCAN+U is usually too narrow, so it needn't be nearer the real one than the gap without.", "r²SCAN+U can choose the wrong magnetic order, or give one to a crystal that really has none."], "caution": "Some of these results are doubtful; see the notes after them.", "values": {"refractive_index_at_long_wavelengths": 1.56, "electronic_permittivity": 2.42, "refractive_index_at_589_nm": 1.57, "refractive_index_at_589_nm_by_polarisation": {"across c": 1.56, "along c": 1.59}, "birefringence_at_long_wavelengths": 0.03, "birefringence_at_589_nm": 0.038, "abbe_number": 39, "onset_of_direct_absorption_at_1_per_μm_eV": 3.37, "onset_above_band_gap_eV": 0.47, "onset_of_direct_absorption_at_10_per_μm_eV": 4.02, "direct_absorption_at_589_nm_per_μm": 0, "efficiency_of_an_ideal_solar_cell_0.5_μm_thick_by_direct_absorption_percent": 1.1}, "structure": {"cell": {"a": 5.345, "c": 11.914}, "sites": [["Li", "2a", 0, 0, 0], ["Li", "2c", 0, 0.5, 0.25], ["Ac", "2b", 0, 0, 0.5], ["U", "2d", 0, 0.5, 0.75], ["F", "8g", 0.1388, 0.2705, 0.9188], ["F", "8g", 0.1524, 0.7711, 0.3263]], "relaxed_in": "r²SCAN+U (U = 1 eV on uranium)", "starting_structure": "a calculated one from the Alexandria database"}, "ground_state": {"method": "r²SCAN+U", "program": "dft", "energy_above_hull_meV_per_atom": 62, "magnetic_order": "ferromagnetic", "kind_of_order_is_decided_in_this_method": false}, "notes_on_the_results": {"notes": ["Every transition is moved up by 0.76 eV, which makes the least direct gap 2.91 eV, as in HSE06. That is also its band gap.", "The transition across r²SCAN+U's least direct gap, at Γ, is forbidden or nearly so: its Kane energy 2|p|²/m is under 0.01 eV. No transition at that point up to 3.0 eV higher has a mean Kane energy of 1 eV.", "Direct absorption that is under 1 per μm, but can still matter in a thick piece, begins at the least direct gap of 2.91 eV.", "The polarisations' onsets lie close together: their spread, from where one reaches 1 per μm to where all do, is 0.04 eV.", "Up to 10 eV, the mean ε₂, smoothed by 0.1 eV, has peaks of 0.17 at 3.5 eV, 0.71 at 4.1 eV, 0.23 at 5.2 eV and 0.40 at 6.0 eV.", "Sunlight (AM1.5G) offers 2.4 mA/cm² above the band gap of 2.91 eV, of which a film 500 nm thick on a mirror, with no reflection at its front, absorbs 0.5. With only the radiative loss of a perfect absorber with that gap, a film's efficiency would be 1.1%.", "In a magnet one shift for all transitions is crude, and those within an ion's own shell, which colour many such crystals, are missing. Its magnetic order, with its orbitals, has less symmetry than the given structure, and so adds to any difference between polarisations. Domains, or warmth, would average that part out. With uranium, spin–orbit coupling could lower the edge by anything from almost nothing to about 1.2 eV, and no value from this spectrum is corrected for that. If p, d or f levels of uranium form a band edge, spin–orbit coupling mixes them, which can brighten a weak or forbidden transition, though not one that parity forbids. r²SCAN+U misplaces the f levels of uranium, so the transitions from or to them are unreliable.", "The order of its spins splits polarisations that the given structure makes alike, so the spread of the onsets is unsure, and the birefringence may owe something to that order.", "The remaining notes are on the crystal's structure and ground state.", "The magnetic order is undecided, since the lowest states are too close to rank with confidence.", "The gap depends on the order: in r²SCAN+U and on the same k-points, another state, with opposed spins and no net moment, has a gap that is 0.08 eV wider.", "An order of the f orbitals strains the crystal by up to 0.6% and shifts atoms by up to 0.04 Å, which is averaged out in the structure that is given."]}, "run_times": {"this_property": ["HSE06 single point with band energies, 2 runs (12 atoms, 45 k-points, bands at 6 k-points, spin-polarised): 3.3 to 7.8 min each on 16 vCPUs.", "PBEsol+U single point, 2 runs (12 atoms, 16 k-points, spin-polarised): 13 to 43 s each on 4 vCPUs (Intel Xeon).", "PBEsol+U search for the lowest filling of the orbitals (12 atoms, 16 k-points, spin-polarised, light settings): 64 s on 4 vCPUs (Intel Xeon).", "r²SCAN+U single point with independent-particle optics, 2 runs (12 atoms, 240 k-points, spin-polarised): 43 s (1 k-point for the optics, 42 empty bands) and 9.8 min (61 empty bands, k·p interpolation between the k-points) on 16 vCPUs.", "Together these used 5.9 vCPU-hours."]}}